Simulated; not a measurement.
{"formula": "Cu2ZnGeTe3S", "space_group": "Cm", "property": "surface energy and work function", "of": {"face": "(1 1 0)", "terminations": ["half a plane of Te, with Zn at 0.77 Å beneath it as cut", "half a plane of Te, with Cu at 0.85 Å beneath it as cut"]}, "method": {"name": "r²SCAN+rVV10 on a slab", "program": "dft", "known_error": "In our r²SCAN tests, work functions were 0.2 eV too low on average and up to 0.7 (37 faces of 16 crystals), and five elements' mean surface energies within 21% of measurement; compounds' are untested."}, "notes": ["The surface stress is rough: in our test on one face of a metal, it went from 0.8 to 1.9 N/m with the mesh and the thickness.", "The cut leaves half of one plane on each side, and a face that ends in a whole plane can have very different values.", "The cut breaks 5.3 Cu–Te (2.54 to 2.57 Å), 4.0 Zn–Te (2.63 to 2.68 Å) and 1.3 Ge–Te (2.64 Å) bonds per nm², for the two new faces together.", "The slab's two sides differ, so its energy and stress are their means, and any pair of numbers is in the order of the terminations.", "The slab is bare and stoichiometric. A learned potential (PET-OMat) chose its cut and starting positions, from which r²SCAN+rVV10 relaxed it, with its middle held. A reconstruction may have been missed, and no other thickness was tried.", "The values leave out spin–orbit coupling.", "The remaining notes are on the crystal's structure and ground state.", "r²SCAN+rVV10 puts Cu's and Ag's filled d levels too high, so such a compound's gap is typically 0.6 to 1.1 eV too narrow, and can close."], "caution": "Some of these results are doubtful; see the notes after them.", "values": {"mean_surface_energy_J_per_m2": 0.65, "work_function_eV": [4.99, 5.27], "mean_tensile_surface_stress_averaged_over_directions_N_per_m": 0.5, "outer_atoms_move_out_from_slab_middle_A": [{"Te": 0.07}, {"Te": -0.03}]}, "structure": {"cell": {"a": 8.185, "b": 8.263, "c": 7.051, "beta": 124.96}, "sites": [["Cu", "4b", 0, 0.2235, 0], ["Zn", "2a", 0.4655, 0, 0.4591], ["Ge", "2a", 0.0059, 0, 0.4673], ["Te", "2a", 0.613, 0, 0.2034], ["Te", "4b", 0.1221, 0.2503, 0.7407], ["S", "2a", 0.112, 0, 0.2246]], "relaxed_in": "r²SCAN+rVV10", "starting_structure": "a calculated one from the Open Quantum Materials Database", "slab": {"atoms": 48, "thickness_A": 15.6, "surface_cell": {"a": 5.82, "b": 12.9, "gamma": 89.4}}}, "ground_state": {"method": "r²SCAN+rVV10", "program": "dft", "energy_above_hull_meV_per_atom": 61, "magnetic_order": "none"}, "notes_on_the_results": {"notes": ["Relaxing moves Zn atoms by up to 1.4 Å, so the values are of a face that has rearranged, and may no longer end as it was cut.", "Another cut of this face gives 0.56 J/m², as the mean of its two sides."]}, "run_times": {"this_property": ["The learned potential PET-OMat, first guess at the structure, which DFT may not use (8 atoms): 9 s on 4 vCPUs (Intel Xeon).", "The learned potential PET-OMat, screening and relaxations of candidate slabs, 3 runs (at most 112 atoms): from 61 s (1 face) to 2.9 min (13 faces) on 16 vCPUs, summing to 5.0 min.", "r²SCAN+rVV10 relaxation in a fixed cell, 5 runs (cell with vacuum): from 60 s (32 atoms, 30 k-points, 4 steps) to 5.0 min (48 atoms, 24 k-points, 9 steps) on 16 vCPUs (AMD EPYC), summing to 13 min.", "r²SCAN+rVV10 single point, 9 runs: from 36 s (8 atoms, 1,200 k-points) to 2.9 min (48 atoms, 40 k-points, cell with vacuum) on 16 vCPUs (AMD EPYC), summing to 16 min.", "r²SCAN+rVV10 single point with band energies, 2 runs (cell with vacuum): 2.2 min (24 atoms, 100 k-points, bands at 38 k-points) and 3.4 min (48 atoms, 40 k-points, bands at 17 k-points) on 16 vCPUs (AMD EPYC).", "Together these used 10 vCPU-hours.", "These runs were for 5 cuts of its faces together."]}}